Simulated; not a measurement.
{"property": "capture of carriers at a defect's level", "host": "4H-SiC", "formula": "SiC", "space_group": "P6_3mc", "defect": "Ge on a site of Si next to an interstitial C", "symbol": "Ge_Si–C_i", "level": "(0/-1)", "lies_on": "the quasi-cubic site of Si", "method": "Every value is calculated by DFT, and not measured, in our plane-wave PAW DFT code. Each is under its method's name: the screened hybrid HSE06; DD-r²SCAN, which is r²SCAN with a share of 1/ε∞ = 0.151 of unscreened exact exchange; the middle-range hybrid HISS; or plain r²SCAN, whose gap is too narrow. The cell has 160 sites, on r²SCAN's lattice, with a shifted 2×2×2 k-mesh and smooth cutoffs centred on 390 eV (HSE06, DD-r²SCAN, HISS and r²SCAN). Each charge's start came from a search of many sites, shapes and spins in r²SCAN and HSE06, on an earlier build. HSE06 relaxed those starts. To find two states that a downhill path joins, one charge's structure is then given the other charge and relaxed. Each method relaxed both states at those spins, and followed each along the line through the minima, with closed shells kept unpolarised. Lower electronic states were searched for at both minima's structures, and not at the other points. The points take a looser SCF tolerance than the default, which moved a test's energy by under 0.2 meV. Where the carrier leaves its orbital on the defect, the difference of the two curves is extended as a straight line. Levels have Kumagai and Oba's correction (Phys. Rev. B 89, 195205), and count from that method's own band edges. The ions beyond the cell are added, as a second vibration that a point charge displaces, to the relaxation energies, Huang–Rhys factors, light, barriers and cross-sections. Cross-sections follow Alkauskas, Yan and Van de Walle (Phys. Rev. B 90, 075202), on each method's anharmonic curves. All take HSE06's electron–phonon coupling with the bands within 26 meV of the edge, uncorrected for the cell's charge, and a point charge's Sommerfeld factor at HSE06's harmonic mean mass. That analysis is by our own code. There is no spin–orbit coupling, dispersion term, vibrational entropy or narrowing of the gap by vibrations.", "lab_check": {"result": "This kind missed most of the marks that were set before it was compared with measurements. Only its levels passed. The figures are HSE06's, mostly for Si, Ge and GaN, and no gate oxide or silicon nitride was checked.", "levels": "Passed in HSE06 and DD-r²SCAN, and missed in the other two. 55 of 57 were found, and missed by 0.13 eV on average (10% of the gap), and by up to 0.67. DD-r²SCAN's missed by 0.13, HISS's by 0.18 and r²SCAN's by 0.28. Differences within a host missed by 0.14 eV, which is 90% of their mean size, though those over 0.2 eV had the right sign in 93% of pairs. The only three in oxides (Ga₂O₃ and ZnO) were all about 0.4 eV too shallow (34 to 71% of their depth). HSE06's gaps of GaN and AlN are 8% too narrow, and the other hybrids' 5 to 16% too wide. Oxides' gaps may be further off.", "relaxation_energies": "Missed. 20 were too large by 0.17 eV on average (53% of the measured mean), as an offset and not a factor, and the other hybrids' were larger still. In GaN about 0.07 eV of that comes from how the measured ones are defined. Changes within a host were good to 28%, and those over 0.1 eV had the right sign in 96% of pairs. Ten phonon energies were 37% too low, largely as they leave out the ions beyond the cell.", "light": "Missed. All 16 energies were too low, by 0.45 eV on average (17%; DD-r²SCAN's missed by 12% and HISS's by 11%) and by up to 1.3 in ZnO, though changes over 0.2 eV within a host all had the right sign. Ten widths in GaN were within 11% on average, but their order was unreliable.", "cross_sections": "Missed badly. 30 of 44 got a value. The 16 that release under three times their relaxation energy were off by a median factor of 10, and by up to 10⁵. The other 14 were off by a median factor of about 6,000, and by up to 10¹⁰ or more, nearly all too low, as were all 7 at attractive centres.", "barriers": "Missed. The cross-sections' own had a value for only 11, which missed by 0.02 eV on average, or as much as their size. Of the 16 classical barriers on the curves, 8 were under 0.1 eV, and the rest were 0.12 to 2.3 eV. So a high barrier or a small cross-section here doesn't show that the real capture is slow."}, "known_error": "A random sample, of 69 levels of 25 defects, was repeated in HSE06 in a cell about twice as large, at one k-point. In gaps over 2 eV the levels moved by 0.3% of the gap on average, the relaxation energies by 1.5% of their mean and the barriers by 5% of theirs. In narrower gaps those were 1.3%, 7% and 27%, the last mostly in a few cases. Cross-sections typically moved under twofold, but at worst by over 10⁵ (in Ge). By the later, fuller set of those repeats, about one in nine distances between the minima, and one in seven Huang–Rhys factors, moved by 10% or more. Searching 26 crossings in all coordinates changed their barriers by about 20% of their mean, and lowered 5 by over 0.1 eV. In a small cell, VASP's HSE06 repeated 172 sums of the two relaxation energies to 0.3% of their mean in the wider gaps, and to 0.5% in the narrower. In one more it ended in another electronic state, and was 55% higher. A barrier that rests on an extended curve is rough. Searching 61 defects again, with three times the random moves, found a lower state at 7 of their 183 stable charges (4%).", "definitions": "Q is the mass-weighted distance along the straight line from the higher charge's minimum (x = 0) to the lower's (x = 1). A charge's relaxation energy is its energy at the other's structure above its own minimum. Its phonon energy is from the cell's curvature along Q about that minimum, and its Huang–Rhys factor counts the phonons in its relaxation. A barrier on the curves is the least classical energy at which the two states meet, with the carrier at its band's edge. Tunnelling or a crossing off the line can make a real activation energy far lower, and a repulsive centre's field adds to it. Marcus's is (released − λ)²/4λ, for the mean relaxation energy λ, where the two are within twofold. A capture is inverted if it releases more than the final charge's relaxation energy. Light's energies are vertical ones, between the level and that band's edge. They're given where they lie in the gap and both charges keep the carrier on the defect, and don't show that it glows. A width is at half height, for a Gaussian. It takes one vibration along the line for all those in the cell, and so is narrower than they would give wherever soft and stiff ones both take part. A cross-section is for direct capture by many phonons alone, into one final structure, and is the coefficient over √(3kT/m), with the density-of-states mass. It leaves out capture through excited or hydrogen-like states, other vibrations, Auger capture and light, so a real one can be far larger. The carrier is taken to be in its band, though many oxides trap holes by themselves. A host's atom between the sites, with an empty site beside it, has sometimes just swung aside by about 1 Å, with its bonds whole. A small v is a vacancy.", "notes_with_values_in_HSE06_unless_they_name_another_method": ["Some of these results are doubtful; see the notes after them."], "band_gap_eV": {"HSE06": 3.14, "DD-r²SCAN": 3.5, "HISS": 3.68, "r²SCAN": 2.61}, "level_above_valence_band_eV": {"HSE06": 2.85, "DD-r²SCAN": 3.09, "HISS": 3.3, "r²SCAN": 2.47}, "distance_between_the_minima_u½Å": {"HSE06": 0.81, "DD-r²SCAN": 0.67, "HISS": 0.68, "r²SCAN": 0.66}, "longest_move_of_an_atom_Å": {"HSE06": 0.13, "DD-r²SCAN": 0.06, "HISS": 0.06, "r²SCAN": 0.07}, "part_of_each_relaxation_energy_from_ions_beyond_the_cell_eV": 0.09, "states": [{"charge": 0, "net_spin_μB": 2, "structure_in_HSE06": "One Ge lies on a 4-fold site of Si, with 4 C at 1.85 to 1.95 Å. One C lies 0.71 Å from a 4-fold site of C, with 1 C at 1.35 Å and 2 Si at 1.77 to 1.78 Å. Those two atoms are 2.65 Å apart. Of the host's other atoms, these have drawn apart: Si–C from 1.88 to 2.59 Å and C–Si from 1.88 to 2.55 Å.", "relaxation_energy_eV": {"HSE06": 0.36, "DD-r²SCAN": 0.35, "HISS": 0.38, "r²SCAN": 0.31}, "phonon_energy_meV": {"HSE06": 58, "DD-r²SCAN": 69, "HISS": 72, "r²SCAN": 64}, "Huang_Rhys_factor": {"HSE06": 5.4, "DD-r²SCAN": 4.5, "HISS": 4.8, "r²SCAN": 4.1}}, {"charge": -1, "net_spin_μB": 1, "structure_in_HSE06": "One Ge lies on a 4-fold site of Si, with 4 C at 1.82 to 1.97 Å. One C lies 0.70 Å from a 4-fold site of C, with 1 C at 1.39 Å, 1 Si at 1.71 Å and 1 Ge at 1.82 Å. Those two atoms are 1.82 Å apart. Of the host's other atoms, these have drawn apart: Si–C from 1.90 to 2.57 Å.", "relaxation_energy_eV": {"HSE06": 0.32, "DD-r²SCAN": 0.32, "HISS": 0.36, "r²SCAN": 0.27}, "phonon_energy_meV": {"HSE06": 56, "DD-r²SCAN": 68, "HISS": 72, "r²SCAN": 62}, "Huang_Rhys_factor": {"HSE06": 4.8, "DD-r²SCAN": 4.2, "HISS": 4.5, "r²SCAN": 3.7}}], "electron_capture": {"reaction": "Ge_Si–C_i(0) + e⁻ → Ge_Si–C_i(-1)", "centre": "neutral", "energy_released_eV": {"HSE06": 0.29, "DD-r²SCAN": 0.41, "HISS": 0.38, "r²SCAN": 0.13}, "barrier_on_the_curves_eV": {"HSE06": 0.0, "DD-r²SCAN": 0.01, "HISS": 0.0, "r²SCAN": 0.02}, "Marcus's_barrier_eV": {"HSE06": 0.0, "DD-r²SCAN": 0.0, "HISS": 0.0, "r²SCAN": 0.02}, "emitted_light_eV": {"DD-r²SCAN": 0.09}, "absorbed_light_that_frees_the_carrier_eV": {"HSE06": 0.65, "DD-r²SCAN": 0.76, "HISS": 0.76, "r²SCAN": 0.44}, "direct_multiphonon_cross_section_at_300_K_cm²": {"HSE06": 6.6e-15, "DD-r²SCAN": 4.1e-15, "HISS": 4.1e-15, "r²SCAN": 2.3e-15}, "its_range_among_the_hybrids_in_decades": 0.2, "in_HSE06": {"coupling_eV_per_u½Å": 0.068, "coupling_taken_at": "Ge_Si–C_i(-1)", "Sommerfeld_factor_at_300_K": 1.0, "coefficient_at_300_K_cm³_per_s": 1.3e-07, "cross_section_cm²": {"150 K": 9.7e-15, "450 K": 5e-15}, "its_activation_energy_near_300_K_eV": -0.02}}, "hole_capture": {"reaction": "Ge_Si–C_i(-1) + h⁺ → Ge_Si–C_i(0)", "centre": "attractive", "energy_released_eV": {"HSE06": 2.85, "DD-r²SCAN": 3.09, "HISS": 3.3, "r²SCAN": 2.47}, "barrier_on_the_curves_eV": {"HSE06": "over 2.5", "DD-r²SCAN": "over 2.5", "HISS": "over 2.5", "r²SCAN": "over 2.5"}, "Marcus's_barrier_eV": {"HSE06": "over 2.5", "DD-r²SCAN": "over 2.5", "HISS": "over 2.5", "r²SCAN": "over 2.5"}, "emitted_light_eV": {"HSE06": 2.49, "DD-r²SCAN": 2.74, "HISS": 2.92, "r²SCAN": 2.17}, "its_width_at_0_K_eV": {"HSE06": 0.39, "DD-r²SCAN": 0.41, "HISS": 0.43, "r²SCAN": 0.38}, "absorbed_light_that_frees_the_carrier_eV": {"DD-r²SCAN": 3.41, "HISS": 3.66}, "doubts_on_the_cross_section": "In HSE06 the capture releases over three times its relaxation energy, where one vibration gives far too little, and other routes usually take over. An attractive centre often captures much faster through its hydrogen-like states.", "direct_multiphonon_cross_section_at_300_K_cm²": {"HSE06": "under 1e-24", "DD-r²SCAN": "under 1e-24", "HISS": "under 1e-24", "r²SCAN": "under 1e-24"}, "in_HSE06": {"coupling_eV_per_u½Å": 0.012, "coupling_taken_at": "Ge_Si–C_i(0)", "Sommerfeld_factor_at_300_K": 13.0}}, "agreement_between_methods": {"the_level_lies": {"in the gap's upper half": "HSE06, DD-r²SCAN, HISS and r²SCAN"}, "the_lower_barrier_on_the_curves_is": {"the electron's": "HSE06, DD-r²SCAN, HISS and r²SCAN"}, "the_electron's_capture_is": {"not inverted": "HSE06 and r²SCAN", "inverted": "DD-r²SCAN and HISS"}, "the_hole's_capture_is": {"inverted": "HSE06, DD-r²SCAN, HISS and r²SCAN"}, "range_of_λ_among_the_hybrids_as_percent_of_its_mean": 10}, "atoms_in_HSE06": {"orbital_that_takes_the_carrier": "By Löwdin's projections at x = 0.5 and one k-point, which can make like atoms differ, it has 51% on C2 (mostly p) and 7% on C1 (mostly p), and 5% on the half of the atoms that is furthest from the defect.", "bonds_and_near_distances_that_change_most_Å_from_0_to_-1": ["Si3–C2 1.763 → 1.707", "C2–C1 1.354 → 1.390", "C2–Ge1 1.854 → 1.819", "Si3–C7 1.877 → 1.907", "Si2–C1 1.778 → 1.757", "Si4–C6 1.884 → 1.864"], "columns": "atom | place at x = 0, in Å from the defect's middle | move to x = 1, in Å | moments at x = 0 and 1, in μB | Bader charges likewise", "nearest_atoms": ["C1 | -0.01 -1.32 -0.13 | 0.00 0.01 -0.01 | 0.54 0.42 | -1.53 -1.67", "Ge1 | 0.01 1.32 0.13 | 0.01 -0.01 -0.03 | 0.10 0.06 | 1.62 1.63", "C2 | 0.02 -0.22 -0.91 | -0.12 0.04 -0.03 | 0.53 0.11 | -1.22 -1.51", "Si1 | -1.68 -1.79 0.26 | 0.02 -0.01 -0.03 | 0.10 0.05 | 2.90 2.90", "Si2 | 1.66 -1.77 0.26 | -0.02 0.02 0.00 | 0.09 0.05 | 2.90 2.89", "C3 | -1.63 2.07 -0.53 | 0.00 0.03 0.01 | 0.04 0.02 | -2.55 -2.57", "C4 | 1.64 2.09 -0.53 | 0.01 0.03 0.01 | 0.03 0.00 | -2.54 -2.57", "C5 | 0.00 1.06 2.06 | 0.00 0.00 -0.01 | 0.00 0.00 | -2.53 -2.55", "Si3 | 0.00 -0.59 -2.64 | -0.03 0.02 0.04 | 0.12 0.05 | 2.89 2.89", "C6 | -1.53 -1.59 -3.05 | 0.00 -0.03 -0.02 | 0.02 0.00 | -2.86 -2.88", "C7 | 1.54 -1.59 -3.06 | -0.01 0.00 -0.01 | 0.02 0.00 | -2.86 -2.87", "Si4 | -1.54 -1.59 -4.93 | 0.00 -0.01 0.00 | 0.00 0.00 | 2.86 2.87"]}, "curves_in_HSE06": {"columns": "x | Q in u½Å | the cell's energy in eV above its own minimum, of Ge_Si–C_i(0) | of Ge_Si–C_i(-1). Brackets mark a point that the curve leaves out, as one charge's electrons are changing their state there or before it, and a dash one that wasn't obtained.", "points": ["-3.37 | -2.73 | 2.572 | –", "-2.40 | -1.94 | 1.379 | –", "-1.53 | -1.24 | 0.585 | (1.197)", "-0.72 | -0.58 | 0.134 | 0.625", "0.00 | 0.00 | 0.000 | 0.226", "0.25 | 0.20 | 0.017 | 0.130", "0.50 | 0.40 | 0.068 | 0.059", "0.75 | 0.61 | 0.153 | 0.015", "1.00 | 0.81 | 0.273 | 0.000", "1.77 | 1.43 | 0.862 | 0.149", "2.53 | 2.05 | 1.772 | 0.607", "3.31 | 2.68 | 3.009 | 1.399", "4.14 | 3.35 | 4.629 | 2.592"]}, "host_crystal": {"primitive_cell_Å": ["3.0779 0.0000 0.0000", "-1.5390 2.6655 0.0000", "0.0000 0.0000 10.0772"], "supercell_matrix": [[0, 4, 0], [2, -1, -1], [-5, -2, 0]], "nearest_image_Å": 12.3, "means_over_directions_in_r²SCAN": {"optical_permittivity": 6.64, "static_permittivity": 10.0, "mean_longitudinal_optical_phonon_meV": 121}, "masses_of_one_band_and_valley_in_HSE06": {"electron": {"density_of_states": 0.35, "harmonic_mean": 0.34}, "hole": {"density_of_states": 1.6, "harmonic_mean": 0.68}}}, "notes_on_the_results": {"notes_with_values_in_HSE06_unless_they_name_another_method": ["In the search for starts Ge_Si–C_i(0) had another spin within 0.1 eV, so its spin is undecided.", "This Ge_Si–C_i(-1) lies 0.45 eV above the lowest that was found at that charge, and so is metastable. The level between the two charges' lowest states is at 2.40 eV from the valence band's edge.", "In the search for starts this pair at 0 and -1 lay above its separated parts at every Fermi level, so there it isn't bound, and would last only while they can't move."]}, "run_times": ["HSE06 relaxation and search for lower electronic states in our DFT code, 4 runs (161 atoms): 25 to 33 s each on one H100.", "HSE06 in our DFT code: both charges' relaxations, the points of both curves, and the searches for lower electronic states (161 atoms): 186 s on one H100.", "HSE06 relaxation of the perfect supercell, and band edges in the primitive cell, in our DFT code (160 atoms): 12 s on one H200.", "HSE06 electron–phonon couplings with the band edges in our DFT code (161 atoms): 144 s on one H100.", "DD-r²SCAN in our DFT code: both charges' relaxations, the points of both curves, and the searches for lower electronic states (161 atoms): 284 s on one H100.", "DD-r²SCAN relaxation of the perfect supercell, and band edges in the primitive cell, in our DFT code (160 atoms): 15 s on one H100.", "HISS in our DFT code: both charges' relaxations, the points of both curves, and the searches for lower electronic states (161 atoms): 228 s on one H100.", "HISS relaxation of the perfect supercell, and band edges in the primitive cell, in our DFT code (160 atoms): 33 s on one H200.", "r²SCAN in our DFT code: both charges' relaxations, the points of both curves, and the searches for lower electronic states (161 atoms): 1,607 s on 32 vCPUs (AMD EPYC 9755).", "r²SCAN relaxation of the perfect supercell, and band edges in the primitive cell, in our DFT code (160 atoms): 17 s on 32 vCPUs (AMD EPYC)."]}